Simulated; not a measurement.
{"formula": "RbNa2CuS2", "space_group": "I4/mmm", "property": "relaxed structure and formation energy", "method": {"name": "r²SCAN+rVV10", "program": "dft"}, "notes": ["The hull is built from a list of measured and predicted phases of these elements, in the same method. Most of those were relaxed by a learned potential and then loosely by DFT, which in a few left the potential's cell as it was.", "In our tests the cohesive energies of 22 transition metals missed by 0.4 eV per atom on average, and a compound carries its elements' errors in proportion.", "The formation energy is relative to bcc Rb, bcc Na, fcc Cu and orthorhombic S₈.", "Our list of phases has no other structure of this formula, so none was compared.", "r²SCAN+rVV10 puts Cu's and Ag's filled d levels too high, so such a compound's gap is typically 0.6 to 1.1 eV too narrow, and can close."], "structure": {"cell": {"a": 4.798, "c": 13.795}, "sites": [["Rb", "2a", 0, 0, 0], ["Na", "4d", 0, 0.5, 0.25], ["Cu", "2b", 0, 0, 0.5], ["S", "4e", 0, 0, 0.3481]], "relaxed_in": "r²SCAN+rVV10", "before_relaxation": {"source": "a calculated one, made by putting other elements into a structure from the Materials Project or the Crystallography Open Database and relaxing it with the learned potential PET-OMat", "space_group": "I4mm", "cell": {"a": 5.013, "c": 13.452}, "sites": [["Rb", "2a", 0, 0, 0], ["Na", "4b", 0, 0.5, 0.2098], ["Cu", "2a", 0, 0, 0.443], ["S", "2a", 0, 0, 0.2853], ["S", "2a", 0, 0, 0.6014]]}}, "values": {"formation_energy_eV_per_atom": -1.035, "energy_above_hull_meV_per_atom": 29, "cohesive_energy_eV_per_atom": 3.26, "band_gap_eV": 2.35, "gap_is_direct": false, "least_direct_gap_eV": 2.73, "density_g_per_cm3": 2.71, "volume_Å3_per_atom": 26.46, "magnetic_order": "none", "dimensions_of_bonding": 3, "is_polar": false, "nearest_neighbours_Å": {"Cu–S": 2.1, "Na–S": 2.75, "Rb–Cu": 3.39}, "neighbours": {"Rb": "4 Cu at 3.39 Å and 8 Na at 4.20 Å", "Na": "4 S at 2.75 Å, 4 Na at 3.39 Å, 4 Rb at 4.20 Å and 4 Cu at 4.20 Å [NaS₄ tetrahedron, angles 104 to 121°]", "Cu": "2 S at 2.10 Å (180° apart) and 4 Rb at 3.39 Å", "S": "1 Cu at 2.10 Å and 4 Na at 2.75 Å [distorted SCuNa₄ square pyramid]"}, "lowest_mixture_of_other_formulas": [{"formula": "Na2S", "space_group": "Fm-3m", "share_of_atoms": 0.5, "formation_energy_eV_per_atom": -1.271, "structure_is_from": "the Materials Project"}, {"formula": "RbCuS", "space_group": "Cmcm", "share_of_atoms": 0.5, "formation_energy_eV_per_atom": -0.855, "structure_is_from": "OQMD"}], "energy_above_that_mixture_meV_per_atom": 29}, "notes_on_the_results": {"notes": ["DFT reaches this structure both by itself and after a learned potential has taken the relaxation's first steps. No distortion of lower symmetry was looked for, except any that an order of spins or orbitals brings, so the crystal may be unstable against one.", "The crystal's relaxation began in space group I4mm with 6 atoms in the primitive cell, and ended within 0.03 Å of the higher symmetry of space group I4/mmm.", "Through its 4 S, Na shares edges with 4 Na, and corners with 4 Na (Na–S–Na 121°). That count leaves out Rb and Cu.", "No moments survive from a start with parallel spins.", "The band gap is indirect, from the zone-boundary point k = (0, 0, 1) to Γ. The least direct gap lies at Γ. Here k is in the reciprocal axes of the conventional cell."], "on_the_method": {"known_error": "On compounds with a large volume per atom in our tests, it missed measured formation enthalpies by 0.06 eV per atom and volumes by 1.7% on average. Its competing phases and elements may have used any of our builds. Put on one zero, their energies agreed within 0.13 meV per atom in nine of ten, but about one magnetic run in fifty ended in another state."}}, "run_times": {"relaxation_and_ground_state": ["r²SCAN+rVV10 single point, 2 runs (6 atoms, 75 k-points, spin-polarised): 12 s each on 4 vCPUs (Intel Xeon).", "r²SCAN+rVV10 relaxation, 4 runs (6 atoms): from 6 s (243 k-points, 2 steps) to 12 s (32 k-points, 6 steps) on 4 vCPUs, summing to 41 s.", "r²SCAN+rVV10 single point with band energies, 2 runs (6 atoms, 75 k-points): 7 s (bands at 55 k-points) and 7 s (bands at 13 k-points) on 4 vCPUs (AMD EPYC).", "Together these used 5.3 vCPU-minutes."]}}